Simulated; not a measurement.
{"property": "XPS core-level shifts at a defect", "host": "rhombohedral LaAlO₃", "formula": "LaAlO3", "space_group": "R-3c", "defect": "a vacancy of O next to a vacancy of O", "symbol": "v_O–v_O(0)", "charge": 0, "series": ["Core-level shifts of the host's atoms around native defects in rhombohedral LaAlO₃"], "method": "Every value is calculated by DFT, and not measured, in the plane-wave PAW program VASP 6.6.1. The cell has 160 sites, on a lattice from r²SCAN in our DFT code, with one mean-value k-point, a cutoff of 410 eV and the PAW files Al_GW, La and O. The start is the lowest state of this charge in an earlier search of many sites, shapes and spins, in r²SCAN and HSE06. Its relaxation is in the meta-GGA r²SCAN, as a closed shell. That state's bonds, charges and core levels are used to choose at most three atoms, within 5.5 Å of the defect. On that structure, r²SCAN, the screened hybrid HSE06 and the GGA PBEsol give each one's binding energy as the difference of two total energies (ΔSCF), without and with a whole core hole. Its electron leaves the cell, the valence electrons relax, and the atoms and the other core electrons are held. The hole has no spin, and there is no spin–orbit coupling. Such an energy holds a constant of the PAW file, so only its shift is given, from a reference in the same supercell. Our own code aligns each cell with the perfect one by its far atoms' core levels, and takes out the potential of a charged defect's images, as Kumagai and Oba's point charges (Phys. Rev. B 89, 195205) in the crystal's calculated static permittivity. Bader charges are from critic2, with the smooth valence density summed in the whole density's basins, so they can differ from all-electron ones. The warm-ups start from neutral atoms' density, which in a charged cell draws a harmless warning from VASP's mixer (BRMIX).", "definitions": "A positive shift is to a higher binding energy. It's that between two peaks of one sample, with one Fermi level, in the limit of few defects. A defect that moves the Fermi level also moves all the peaks together, which isn't counted. A charged defect's own potential is counted, with no screening by free carriers or by a nearby defect of the other sign. The initial-state part is from the Kohn–Sham core level in the ground state, and the screening part is the rest, which is negative where the electrons screen the hole better than at the reference. The final state is the one that an SCF with a closed shell reached, and there are no satellites, widths or intensities. Few atoms lie beside a dilute defect, so a shift doesn't show that its peak could be seen. A small v is a vacancy.", "lab_check": "This method missed its lab check, whose mark was a mean miss of 25%. On 36 shifts of a host's atom with one or two known bonds changed, r²SCAN's mean miss was 0.63 eV, or 56% of the measured shifts' mean size (59% in HSE06 and 52% in PBEsol). Of the 34 that were measured at 0.3 eV or more, it gave 33 the right sign and 1 almost no shift, but it gave the smaller shift of Si–H in silicon the wrong sign. All are lines of O, C, Si, Ge or As, so no metal's line was checked, and none was measured at a lone defect in a bulk crystal. They are of the same bond at a surface, at an interface or in a film, where its strain, screening and charge differ. Our shift was too large in 13 of the 14 where our defect was charged (mostly O–H), and too small in 15 of the 22 where it was neutral. On 6 shifts between two forms of a guest, mostly in heavily doped or implanted samples, r²SCAN's mean miss was 2.55 eV (89%), with every sign right. Most of that miss is from two shifts in SiO₂ between forms of opposite charge, which it made about 2.5 times too large.", "known_error": "In our tests in r²SCAN, a cell about twice as large moved 35 shifts at 16 charged defects by a mean 0.02 eV (1.5% of their mean size) and at most 0.08, and 12 shifts at 6 neutral ones by a mean 0.04 eV (6%) and at most 0.15, at a deep defect in silicon. A cutoff of 600 eV with harder PAW files for the light elements moved 20 shifts by a mean 0.01 eV (0.7%). Like atoms' core levels in the perfect cells differ by up to 0.04 eV, and mostly by under 0.01, so a shift of under 0.1 eV means little. Searching 61 defects again, with three times the random moves, found a lower state at 7 of their 183 stable charges (4%).", "notes": ["Any electrons in the empty site are counted in its neighbours' Bader charges, and can be shared out unevenly among like atoms, so only their sum is reliable.", "In our tests on a few gas molecules, the frozen core of this PAW file for Al put two Al 2p shifts a mean 0.15 eV (12%) off all-electron ΔSCF's in PySCF."], "lines": [{"line": "Al 2p", "atom": "Al1", "which": "the Al whose bonds the defect changes most, or one of several such, which is on or near a site of its own, 1.9 Å from the nearest part of the defect", "neighbours_in_r²SCAN": "4 O at 1.90 to 1.91 Å", "Bader_charge_in_r²SCAN_e": 1.17, "against": "the line of Al in the perfect crystal", "shift_eV": {"r²SCAN": -1.07, "HSE06": -1.01, "PBEsol": -0.88}, "agreement_between_methods": "The three methods agree on the sign. They span 0.19 eV, or 19% of their mean size.", "parts_in_r²SCAN_eV": {"initial_state": -0.23, "screening": -0.84}, "alignment_and_images_included_in_r²SCAN_eV": -0.07, "reference_sites_in_r²SCAN": [{"neighbours": "6 O at 1.90 Å", "Bader_charge_e": 2.52}], "shift_in_r²SCAN_in_a_cell_of_330_sites_eV": -1.08}, {"line": "O 1s", "atom": "O10", "which": "of the O at and around the defect, the one with the largest initial-state shift, which is on or near a site of its own, 2.7 Å from the nearest part of the defect", "neighbours_in_r²SCAN": "2 Al at 1.89 to 1.92 Å and 4 La at 2.57 to 2.79 Å", "Bader_charge_in_r²SCAN_e": -1.58, "against": "the line of O in the perfect crystal", "shift_eV": {"r²SCAN": 0.02, "HSE06": 0.0, "PBEsol": 0.04}, "agreement_between_methods": "The three methods agree that it's within 0.1 eV of zero. They span 0.04 eV.", "parts_in_r²SCAN_eV": {"initial_state": 0.18, "screening": -0.16}, "alignment_and_images_included_in_r²SCAN_eV": -0.07, "reference_sites_in_r²SCAN": [{"neighbours": "2 Al at 1.90 Å and 4 La at 2.52 to 2.85 Å", "Bader_charge_e": -1.55}], "shift_in_r²SCAN_in_a_cell_of_330_sites_eV": 0.01}], "structure_in_r²SCAN": {"shape": "A 6-fold site of O is empty. A 6-fold site of O is empty. The two empty sites are 2.70 Å apart.", "largest_force_eV_per_Å": 0.03, "triplet_above_the_closed_shell_at_this_structure_and_k_point_eV": 1.68, "nearest_and_most_shifted_atoms": {"columns": "atom, x, y and z (Å from the defect's middle), Bader charge (e), and initial-state shift (eV; Al 2p, La 3d and O 1s) from its own site in the perfect crystal, or for one of the defect's own atoms from its reference", "rows": ["Al1 -0.703 0.302 1.072 +1.17 -0.23", "Al2 -0.722 -2.813 -1.112 +2.20 +0.06", "Al3 2.008 1.871 -1.116 +2.21 +0.05", "La4 1.938 -1.216 0.006 +1.94 -0.38", "La5 -0.703 3.401 -0.003 +2.02 -0.12", "O6 -0.823 1.856 2.166 -1.57 +0.15", "O7 0.691 2.737 -2.165 -1.58 +0.18", "O8 0.690 -2.123 -2.164 -1.57 +0.17", "O9 0.709 -0.363 2.172 -1.59 +0.17", "O10 2.091 3.399 -0.004 -1.58 +0.18", "O11 0.551 -3.652 0.012 -1.58 +0.17", "O12 -1.975 -0.601 2.156 -1.58 +0.12", "La13 -0.707 0.315 -2.159 +1.95 -0.41", "O14 1.828 0.315 -2.161 -1.58 +0.10", "La15 1.970 1.861 2.180 +2.06 -0.18", "O16 -2.117 -3.402 0.016 -1.58 +0.13", "La17 -0.707 -2.781 2.181 +2.06 -0.22", "La18 -3.386 -1.229 -0.004 +2.08 -0.22"]}, "primitive_cell_Å": ["-2.6844 1.5498 4.3704", "-2.6844 -1.5498 -4.3704", "0.0000 -3.0997 4.3704"], "supercell_matrix": [[-1, 1, -1], [-1, 1, 3], [3, 1, -1]], "nearest_image_Å": 13.1}, "run_times": ["r²SCAN relaxation in VASP, with core levels and a triplet's single point (158 atoms): 1,281 s on 16 vCPUs (AMD EPYC).", "r²SCAN relaxation of the perfect cell in VASP, with core levels (160 atoms): 335 s on 16 vCPUs (Intel Xeon).", "r²SCAN single point in VASP, and its Bader charges in critic2, 2 runs (158 to 160 atoms): 338 to 731 s each on 16 vCPUs (AMD EPYC, Intel Xeon).", "r²SCAN single points without a core hole and with each, in VASP, from a semilocal warm-up, 3 runs (158 to 160 atoms): 584 to 703 s each on 16 vCPUs (AMD EPYC, Intel Xeon).", "HSE06 single point without a core hole, in VASP, from a semilocal warm-up, 2 runs (158 to 160 atoms): 1,834 to 1,939 s each on 16 vCPUs (AMD EPYC).", "HSE06 single point with a core hole, in VASP, from a semilocal warm-up, 4 runs (158 to 160 atoms): 1,308 to 2,398 s each on 16 vCPUs (AMD EPYC, Intel Xeon).", "PBEsol single points without a core hole and with each, in VASP, from a semilocal warm-up, 3 runs (158 to 160 atoms): 439 to 668 s each on 16 vCPUs (AMD EPYC).", "PBEsol single point without a core hole, in VASP, from a semilocal warm-up (160 atoms): 353 s on 16 vCPUs (AMD EPYC).", "r²SCAN relaxation in VASP, with core levels and a triplet's single point (328 atoms): 6,336 s on 32 vCPUs (AMD EPYC).", "r²SCAN relaxation of the perfect cell in VASP, with core levels (330 atoms): 2,492 s on 32 vCPUs (AMD EPYC).", "r²SCAN single points without a core hole and with each, in VASP, from a semilocal warm-up, 3 runs (328 to 330 atoms): 4,021 to 5,961 s each on 32 vCPUs (AMD EPYC)."]}